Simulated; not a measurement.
{"formula": "Li2Cu2NpSe4", "space_group": "C2/m", "property": "band gap", "method": {"name": "HSE06, without phonons or spin–orbit coupling", "program": "dft", "known_error": "We have no test on such magnets, and in our tests on four magnetic dioxides of actinides HSE06 missed the measured gap by 0.3 eV on average."}, "notes": ["Whether the gap is direct is judged in the zone of the magnetic cell, which is twice as large as the crystal's primitive cell and folds its bands.", "Spin–orbit coupling, which is left out, splits a partly filled f shell, and may change this gap markedly.", "The remaining notes are on the crystal's structure and ground state.", "A partly filled 5f shell has several states in r²SCAN, and a calculation can end in one that is up to 0.1 eV per atom above the lowest, with another gap and another ranking of the magnetic orders.", "The ground state's moments on neptunium are the spins alone, without the orbital moments that spin–orbit coupling brings. The real moments on neptunium, and their order, may be quite different, or they may vanish.", "r²SCAN puts the filled 5f levels of neptunium too high and the empty ones too low, so the real gap may be much wider than r²SCAN's.", "r²SCAN can choose the wrong magnetic order, or give one to a crystal that really has none."], "caution": "The crystal's structure or ground state is in some doubt; see the notes after the results.", "structure": {"cell": {"a": 14.657, "b": 3.935, "c": 7.702, "beta": 121.86}, "sites": [["Li", "4i", 0.1388, 0, 0.561], ["Cu", "4i", 0.318, 0, 0.0187], ["Np", "2a", 0, 0, 0], ["Se", "4i", 0.2267, 0, 0.2135], ["Se", "4i", 0.491, 0, 0.7257]], "relaxed_in": "r²SCAN", "starting_structure": "a calculated one from the Alexandria database"}, "values": {"band_gap_eV": 1.2, "gap_type": "indirect", "least_direct_gap_eV": 1.4, "band_gap_with_spin_orbit_eV": null}, "ground_state": {"method": "r²SCAN", "program": "dft", "energy_above_hull_meV_per_atom": 13, "band_gap_eV": 0.39, "band_gap_with_spin_orbit_eV": 0.36, "magnetic_order": "antiferromagnetic", "kind_of_order_is_decided_in_this_method": false}, "notes_on_the_results": {"notes": ["HSE06 with spin–orbit coupling isn't set up here for magnets. The change that the coupling makes in r²SCAN would leave a gap of 1.17 eV, but what it does to this partly filled shell there needn't hold in HSE06.", "The remaining notes are on the crystal's structure and ground state.", "The magnetic order is undecided, since the states that were compared may fill their orbitals differently.", "A run with spin–orbit coupling can settle in several states, so it was started both afresh and from the saved density of a run without the coupling. The start from the density gives the values with the coupling, since it ended 67 meV per Np atom below the fresh start, which had a gap of 0.23 eV. These starts can't rule out a still lower state. Each run that read the density was on the DFT code, and its time includes a repeat of the run that saved it."]}, "run_times": {"this_property": ["HSE06 single point with band energies (18 atoms, 36 k-points, bands at 5 k-points, spin-polarised): 29 min on 16 vCPUs (Intel Xeon).", "HSE06 single point with band energies (18 atoms, 36 k-points, bands at 5 k-points, spin-polarised): 19 min on 32 vCPUs (Intel Xeon).", "PBEsol+U single point, 2 runs (18 atoms, 12 k-points, spin-polarised): 24 s to 10 min each on 4 vCPUs (Intel Xeon).", "PBEsol+U search for the lowest filling of the orbitals (18 atoms, 12 k-points, spin-polarised, light settings): 77 s on 4 vCPUs (Intel Xeon).", "Together these used 18 vCPU-hours."]}}